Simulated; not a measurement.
{"formula": "Ra2MnTaO6", "space_group": "I4/mmm", "property": "altermagnetism and spin splitting", "method": {"name": "r²SCAN+U (U = 1.7 eV on Mn)", "program": "dft", "known_error": "Its classing of a given order agreed with a second analysis for all 137 antiferromagnets in our tests, so it is as sure as the calculated order and structure."}, "notes": ["These values belong to the calculated collinear order, which may well not be the real one, and another order would have others.", "The values leave out spin–orbit coupling.", "The remaining notes are on the crystal's structure and ground state.", "Nearly all the compounds of Ra from which the hull is built are copies of like elements' compounds, so a missing competing phase is likelier than usual.", "In our tests on oxides, the gap in r²SCAN with a U missed measured ones by 0.5 eV on average, and was about as often too wide as too narrow.", "r²SCAN+U can choose the wrong magnetic order, or give one to a crystal that really has none."], "caution": "The crystal's structure or ground state is in some doubt; see the notes after the results.", "structure": {"cell": {"a": 5.634, "c": 8.916}, "sites": [["Ra", "4d", 0, 0.5, 0.25], ["Mn", "2a", 0, 0, 0], ["Ta", "2b", 0, 0, 0.5], ["O", "4e", 0, 0, 0.2792], ["O", "8h", 0.2456, 0.2456, 0]], "relaxed_in": "r²SCAN+U (U = 1.7 eV on Mn)", "starting_structure": "a guess, made by putting other elements into another crystal's structure, with its cell estimated from like compounds, by learned potentials and a fit to DFT's volumes"}, "values": {"is_altermagnet": false, "largest_spin_moment_within_a_sphere_μB": 3.36}, "ground_state": {"method": "r²SCAN+U", "program": "dft", "energy_above_hull_meV_per_atom": 29, "magnetic_order": "antiferromagnetic"}, "notes_on_the_results": {"notes": ["In the calculated order, spins are opposed in all of the Mn–Mn pairs at 5.63 Å and in half at 5.98 Å. The real crystal's pattern can be another.", "It isn't an altermagnet, since a translation takes one spin's atoms to the other's, which makes the two spins' bands the same at every k-point. None of the orders that were searched is one.", "The remaining notes are on the crystal's structure and ground state.", "In rougher runs, whose k-points may differ, another magnetic order lies only 0.4 meV per Mn above the one that is given, and has a gap in r²SCAN+U that is about 0.7 eV wider."]}}